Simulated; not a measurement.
{"title": "Dissociative adsorption, on bare Pt(111): H₂ dissociates at a bond to H", "sort": "dissociative adsorption", "process": "Steps of this sort occur in chemical vapour and atomic layer deposition. These molecules and this surface are one of many combinations that were calculated for comparison, and need not be a working process.", "equation": "H₂ → H* + H*", "notation": "A star marks what is bound to the surface.", "surface": "bare Pt(111)", "molecules": ["H₂, hydrogen"], "series": [{"series": "on several surfaces: H₂ dissociates at a bond to H", "what_changes": "the surface", "here": "bare Pt(111)"}, {"series": "on bare Pt(111): HY dissociates at a bond to H", "what_changes": "the molecule HY", "here": "H₂"}], "method": {"slab": "The slab was cut from the bulk crystal, with 4 atomic layers. The lowest 2 are held at the bulk's places. The cell has r²SCAN+rVV10's own lattice constants. For this record DFT relaxed all but the 32 held atoms of the slab's 64 (Pt₆₄), in a periodic cell of 11.10 by 11.10 Å at 120° (1.07 nm²) that is 22.5 Å high.", "dft": "Plane-wave PAW DFT in our DFT code, with a cutoff of 570 eV (around which the plane waves fade out), a 3×3 mesh of k-points centred on Γ, Gaussian smearing of 0.2 eV and a dipole correction. Each gas is one molecule in a box, at the same cutoff. Structures were converged on r²SCAN+rVV10's own forces, to 0.03 eV/Å unless a doubt says otherwise, by our optimiser, in which a learned potential only chooses the next point. Each energy is then a single point with a search for lower electronic states, magnetic ones included. The values in rev-vdW-DF2 and RPBE are such single points on r²SCAN+rVV10's structures, and not those methods' own minima or saddles. RPBE has no dispersion term, so can put a state that dispersion binds, as it does a large adsorbed molecule, far too high.", "search": "Paths were searched with the potential PET-MAD (PET-MAD-S 1.6, learned from r²SCAN without spin), with D3(BJ) added. From 2 choices of reacting atoms it relaxed 160 poses with the bonds half made, tried to climb from 9 of them to saddles, and drove the bonds from 20 other starts, and found 20 paths, repeats included. The choices were of these sorts: over one Pt atom; with the molecule's H brought to a Pt atom bonded to nine Pt, and its H to a Pt atom bonded to nine Pt. A second learned potential made 125 further searches for saddles and relaxed 200 poses of the adsorbed gas. 4 of the lowest paths were then tried in DFT. The record gives one that runs downhill from the gas if there is one, and otherwise the lowest, preferring those without side reactions. A lower path, or another reaction altogether, may exist. Any barrier between the gas and the path's start wasn't searched for in DFT.", "zero_point_terms": "They are harmonic, from the vibrations of 3 atoms at and around the reacting bonds, with all the others held. Each is for r²SCAN+rVV10's own states, and needn't suit a method whose value is between others.", "warnings": "The optimiser's points go through the program's interface for dynamics, which can warn of a trajectory's energy whenever the search jumps to an unrelated structure. A real change of electronic state at a given structure shows against its single point, and is then listed as a doubt."}, "known_errors": ["This sort of step missed our check against measurements. Against 10 barriers from the gas to the dissociation of H₂, CH₄ and NH₃ on elemental metals, derived from experiments, r²SCAN+rVV10 was off by 0.34 eV on average (55% of their mean size), and too low in 9. Of 24 differences over 0.3 eV between those cases, r²SCAN+rVV10 had the right sign in 24, and was off by 0.26 eV (35%) on average. Most of the references are for a rigid face, where ours relaxes. That of H₂ on Ru is on the way in from the gas, where ours is a later saddle. No precursor was checked.", "In 97 random steps of this kind, searched with one potential, a second search with twice the tries found a path more than 0.1 eV lower, or one with no barrier, in 16, where barriers averaged 0.9 eV. Three slower ones hadn't ended, and neither search can find a mechanism that wasn't among its routes.", "On our structures, mostly of non-metals, VASP's single points repeated 133 of r²SCAN+rVV10's barriers to 0.008 eV on average (1% of their mean size), and 159 reaction energies to 0.012 eV (1%). A finer k-mesh moved such values by under 0.01 eV on average (under 1%), and by 0.17 eV at most.", "Energies are electronic ones, extrapolated to no smearing, with no zero-point, thermal or entropy terms and no spin–orbit coupling. They hold for this slab and coverage, and the slab's size wasn't varied for this case."], "doubts": ["Some of these results are doubtful; see the notes after them."], "reacting_bonds": {"site_and_mechanism": "over one Pt atom", "bonds_to_break": ["H66–H65"], "pairs_that_the_search_drew_together": ["H66–Pt60", "H65–Pt60"]}, "outcome": "No barrier was found along this path. DFT followed it downhill to the reacted state. It starts 0.07 eV below the reactants apart, with the gas's nearest atom 2.9 Å from one of the surface's. That took a rough scan of the bonds' lengths out of a shallow minimum, which rose by no more than 0.01 eV.", "values": [{"quantity": "barrier from the path's start to its end", "definition": "No saddle was found, in r²SCAN+rVV10. The other methods didn't test that.", "eV": {"r²SCAN+rVV10": 0.0}}, {"quantity": "adsorption energy", "definition": "The energy of the path's start less that of the reactants apart. It's negative where the gas binds, before it reacts. Only places near the reacting sites were searched.", "eV": {"r²SCAN+rVV10": -0.07, "rev-vdW-DF2": -0.04, "RPBE": 0.08}, "agreement": "The slab's 2 methods with dispersion agree on the sign, and span 0.03 eV. RPBE, without dispersion, has the opposite sign to r²SCAN+rVV10.", "zero_point_term_to_add_eV": {"r²SCAN+rVV10": 0.02}}, {"quantity": "reaction energy", "definition": "The energy of the path's end less that of the reactants apart. It's negative where the step releases energy. The product is the minimum in which this path ends, and may not be the lowest.", "eV": {"r²SCAN+rVV10": -1.05, "rev-vdW-DF2": -0.78, "RPBE": -0.53}, "agreement": "The slab's 2 methods with dispersion agree on the sign, and span 0.27 eV, or 26% of r²SCAN+rVV10's value. RPBE, without dispersion, has the same sign as r²SCAN+rVV10.", "zero_point_term_to_add_eV": {"r²SCAN+rVV10": 0.07}}, {"quantity": "reaction energy to the lowest product found", "definition": "The same equation's energy, to the lowest product of a separate search over sites and conformers, which a learned potential proposed and DFT relaxed. No path to that product was calculated. This case's series take this value. Its route or site, before it relaxed: over one Pt atom. In it H65 is bonded to Pt61, Pt57 and Pt60; H66 is bonded to Pt59, Pt64 and Pt60.", "eV": {"r²SCAN+rVV10": -1.14, "rev-vdW-DF2": -0.86, "RPBE": -0.6}, "agreement": "The slab's 2 methods with dispersion agree on the sign, and span 0.28 eV, or 25% of r²SCAN+rVV10's value. RPBE, without dispersion, has the same sign as r²SCAN+rVV10."}], "states": {"about": "All of these are r²SCAN+rVV10's, unless a key names another method. An atom's number is its place in the cell, and a bonded neighbour is any atom within about 1.3 times the sum of the covalent radii, which at a saddle can be a mere contact. Energies count from the surface before the step, with any arriving gas far away. Stiff vibrations are the harmonic ones above 1300 cm⁻¹, of the atoms around the reacting bonds alone. Where a molecule has no bound empty level, its LUMO is a state of its box. A d band's centre is taken from 10 eV below the Fermi level to 5 eV above. The dipole is the whole cell's, and is positive where its positive end is on top.", "in_order": [{"state": "the surface before the step", "is": "a minimum", "bonded_neighbours_Å": {"Pt60": "9 Pt at 2.77 to 2.79"}, "bader_charges_e": {"Pt60": -0.05}, "work_function_eV": 5.82, "d_band_centres_from_the_fermi_level_eV": {"Pt60": -2.42}, "dipole_e_Å": 0.0}, {"state": "the arriving gas", "is": "a molecule of H₂", "lengths_Å": {"H66–H65": 0.74}, "stiff_vibrations_per_cm": [4432], "bonded_neighbours_Å": {"H65": "H66 0.74", "H66": "H65 0.74"}, "bader_charges_e": {"H65": 0.0, "H66": 0.0}, "homo_lumo_gap_eV": {"r²SCAN+rVV10": 10.91}}, {"state": "the path's start", "is": "a minimum", "energy_eV": -0.07, "lengths_Å": {"H66–H65": 0.75, "H66–Pt60": 2.87, "H65–Pt60": 2.92}, "stiff_vibrations_per_cm": [4339], "bonded_neighbours_Å": {"Pt60": "9 Pt at 2.78 to 2.79", "H65": "H66 0.75", "H66": "H65 0.75"}, "bader_charges_e": {"Pt60": -0.03, "H65": 0.0, "H66": 0.0, "sum over the atoms from the gas": 0.0}, "work_function_eV": 5.74, "dipole_e_Å": 0.05}, {"state": "the path's end", "is": "a minimum", "energy_eV": -1.05, "lengths_Å": {"H66–H65": 2.25, "H66–Pt60": 1.88, "H65–Pt60": 1.54}, "stiff_vibrations_per_cm": [2298], "bonded_neighbours_Å": {"Pt60": "H65 1.54, H66 1.88, 9 Pt at 2.74 to 2.91", "H65": "Pt60 1.54", "H66": "Pt59 1.83, Pt64 1.83, Pt60 1.88"}, "bader_charges_e": {"Pt60": 0.01, "H65": 0.04, "H66": -0.05, "sum over the atoms from the gas": -0.01}, "work_function_eV": 5.72, "dipole_e_Å": 0.05, "other_bonds_since_the_reactants": "Pt59–H66 and Pt64–H66 formed"}]}, "structures": {"about": "Positions in Å of the reacting groups and the atoms that hold them, with the vacuum along +z. The slab is periodic in its plane, so two bonded atoms may be printed a cell apart. The minima and saddles are r²SCAN+rVV10's.", "the path's start": "Pt59 8.33 1.60 12.79; Pt60 6.94 4.01 12.80; Pt64 9.72 4.01 12.79; H65 6.66 4.24 15.69; H66 7.27 3.81 15.64", "the path's end": "Pt59 8.32 1.56 12.83; Pt60 6.87 4.05 12.97; Pt64 9.75 4.03 12.83; H65 6.55 4.23 14.47; H66 8.38 3.18 13.68"}, "notes_on_the_results": {"doubts": ["The program warned of the electronic state or energy of the lowest product (unconfirmed nonmagnetic state).", "The program warned of the electronic state or energy of the surface before the step (unconfirmed nonmagnetic state).", "The program warned of the electronic state or energy of the path's start (unconfirmed nonmagnetic state).", "The program warned of the electronic state or energy of the path's end (unconfirmed nonmagnetic state)."]}, "run_times": ["search for the step's paths with the learned potential PET-MAD and D3(BJ) (66 atoms): 692 s on 16 vCPUs (Intel Xeon).", "first guesses at the step's saddles with the learned potential PET-MAD and D3(BJ) (66 atoms): 91 s on 16 vCPUs (Intel Xeon).", "searches for saddles and their ends with a learned potential, and not DFT, 3 runs (66 atoms): 8 to 72 s each on one shared H100.", "turning groups about their bonds, with no energies: 1 s on 4 vCPUs (AMD EPYC).", "relaxations with a learned potential, and not DFT, 2 runs (66 atoms): 19 to 23 s each on one shared H100.", "checks of the proposed structures with the learned potential PET-MAD and D3(BJ), 2 runs (66 atoms): 21 to 59 s each on 8 vCPUs (AMD EPYC, Intel Xeon).", "r²SCAN+rVV10 relaxation in our DFT code, with the learned potential PET-MAD choosing the steps, 8 runs (64 to 66 atoms): 132 to 415 s each on 16 vCPUs (AMD EPYC).", "r²SCAN+rVV10 single point in our DFT code, with a search for lower electronic states, 10 runs (64 to 66 atoms): 1,207 to 1,702 s each on 16 vCPUs (AMD EPYC).", "r²SCAN+rVV10 relaxation of a molecule in our DFT code, with the learned potential PET-MAD choosing the steps (2 atoms): 12 s on 8 vCPUs (AMD EPYC).", "r²SCAN+rVV10 single point of a molecule in our DFT code, with a search for lower electronic states (2 atoms): 16 s on 8 vCPUs (AMD EPYC).", "r²SCAN+rVV10 search for saddles and their ends in our DFT code, with the learned potential PET-MAD choosing the steps (66 atoms): 2,138 s on 16 vCPUs (AMD EPYC).", "search for the lowest product with the learned potential PET-MAD and D3(BJ) (66 atoms): 190 s on 16 vCPUs (AMD EPYC).", "rev-vdW-DF2 single point in our DFT code, with a search for lower electronic states, 2 runs (64 to 66 atoms): 267 to 337 s each on 16 vCPUs (AMD EPYC).", "RPBE single point in our DFT code, with a search for lower electronic states, 2 runs (64 to 66 atoms): 257 to 313 s each on 16 vCPUs (AMD EPYC).", "rev-vdW-DF2 single point of a molecule in our DFT code, with a search for lower electronic states (2 atoms): 9 s on 8 vCPUs (AMD EPYC).", "RPBE single point of a molecule in our DFT code, with a search for lower electronic states (2 atoms): 6 s on 8 vCPUs (AMD EPYC).", "rev-vdW-DF2 single points on 2 structures in our DFT code, with a search for lower electronic states (66 atoms): 947 s on 16 vCPUs (Intel Xeon).", "RPBE single points on 2 structures in our DFT code, with a search for lower electronic states (66 atoms): 690 s on 16 vCPUs (AMD EPYC).", "r²SCAN+rVV10 force constants by finite differences in our DFT code, 3 runs (64 to 66 atoms): 166 to 584 s each on 16 vCPUs (AMD EPYC).", "r²SCAN+rVV10 force constants by finite differences in our DFT code (2 atoms): 24 s on 8 vCPUs (AMD EPYC)."]}